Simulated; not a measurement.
{"formula": "Na3TbTm2Te6", "space_group": "C2/m", "property": "refractive index and optical absorption", "method": {"name": "r²SCAN+rVV10 by independent particles, moved to HSE06's gap, without excitons, local fields, phonons or spin–orbit coupling", "program": "our DFT code", "known_error": "We have no test with 4f electrons held in the core, and in our tests on 54 other crystals with direct gaps over 1.2 eV, it missed the refractive index measured below the gap by 3% on average."}, "notes": ["If p, d or f levels of Te form a band edge, spin–orbit coupling mixes them, which can brighten a weak or forbidden transition, though not one that parity forbids, and can shrink the spread between polarisations. The 4f electrons of Tb and Tm are held in the core, so every transition from or to them is missing, and the real crystal can absorb light below these onsets.", "The onsets share the error of HSE06's gap. In our tests on six semiconductors with 4f electrons in the core, HSE06's gap was narrower than the measured one, mostly an edge of absorption, by 0.35 eV on average and by up to 0.6.", "Coordinates of k are in the reciprocal axes of the conventional cell.", "The remaining notes are on the crystal's structure and ground state.", "Tb and Tm are calculated as trivalent, with their 4f electrons held in the core, so those moments and levels are left out. Their PAW files are pslibrary's, regenerated with an added f projector that was set by agreement with VASP.", "Tm's empty 4f level may really lie below the conduction band, and narrow the gap.", "The gap in r²SCAN+rVV10 is typically 20 to 30% too narrow, by our tests.", "With spin–orbit coupling a gap in r²SCAN+rVV10 is usually too narrow, so it needn't be nearer the real one than the gap without.", "The ground state's values with spin–orbit coupling are our DFT code's without it, plus the changes that VASP finds in r²SCAN, since our DFT code can't add it with our PAW files that hold 4f electrons in the core."], "caution": "Some of these results are doubtful; see the notes after them.", "structure": {"cell": {"a": 7.555, "b": 13.086, "c": 7.837, "beta": 108.74}, "sites": [["Na", "2a", 0, 0, 0], ["Na", "4g", 0, 0.3349, 0], ["Tb", "2d", 0, 0.5, 0.5], ["Tm", "4h", 0, 0.1669, 0.5], ["Te", "4i", 0.2403, 0, 0.7333], ["Te", "8j", 0.2466, 0.3313, 0.7335]], "relaxed_in": "r²SCAN+rVV10", "starting_structure": "a calculated one from the Alexandria database"}, "values": {"refractive_index_at_long_wavelengths": 2.61, "electronic_permittivity": 6.8, "refractive_index_at_589_nm": 2.91, "refractive_index_at_589_nm_by_polarisation": {"perpendicular to the ab plane": 2.71, "along b": 3.01, "along a": 3.01}, "birefringence_at_long_wavelengths": 0.173, "birefringence_at_589_nm": 0.305, "abbe_number": null, "onset_of_direct_absorption_at_1_per_μm_eV": 2.95, "onset_above_band_gap_eV": 1.14, "onset_of_direct_absorption_at_10_per_μm_eV": 3.03, "direct_absorption_at_589_nm_per_μm": 0, "efficiency_of_an_ideal_solar_cell_0.5_μm_thick_by_direct_absorption_percent": 3.1}, "ground_state": {"method": "r²SCAN+rVV10", "program": "our DFT code", "energy_above_hull_meV_per_atom": 1, "magnetic_order_without_4f_moments": "none"}, "notes_on_the_results": {"notes": ["Every transition is moved up by 0.38 eV, which makes the least direct gap 2.50 eV, as in HSE06. The band gap in HSE06 is 1.81 eV, and without phonons nothing is absorbed between the two.", "The transition across r²SCAN+rVV10's least direct gap, at a point near k = (0, 0.8, 0.01), is forbidden or nearly so: its Kane energy 2|p|²/m is under 0.01 eV. The first transition at that point whose mean Kane energy is 1 eV or more lies 0.80 eV higher.", "Direct absorption that is under 1 per μm, but can still matter in a thick piece, begins at the least direct gap of 2.50 eV.", "Some polarisation reaches 1 per μm at 2.94 eV, and at 3.05 eV all of them do, a spread of 0.11 eV. The first polarisation lies along b and the last perpendicular to the ab plane, 90° apart.", "Up to 10 eV, the mean ε₂, smoothed by 0.1 eV, has peaks of 16 at 3.2 eV and 12 at 5.5 eV.", "The mean index rises by 0.3552 from 656 to 486 nm, for an Abbe number of 5.4, which doesn't count, since the crystal absorbs at or near those wavelengths.", "Sunlight (AM1.5G) offers 19.5 mA/cm² above the band gap of 1.81 eV, of which a film 500 nm thick on a mirror, with no reflection at its front, absorbs 2.3 by direct transitions. With only the radiative loss of a perfect absorber with that gap, a film's efficiency would be 3.1%. With so indirect a gap a real film also absorbs with a phonon's help, as silicon does, and could be far more efficient.", "Spin–orbit coupling, which is left out, narrows the least direct gap by an estimated 0.14 eV, and may move the onsets by as much. A solar cell's efficiency could be far from this one.", "The remaining notes are on the crystal's structure and ground state.", "The ground state's band edges weren't searched for again with spin–orbit coupling, so its gap with that may be too wide."]}, "run_times": {"this_property": ["Our DFT code, HSE06 single point with band energies (12 atoms, 36 k-points, bands at 5 k-points): 4.9 min on 16 vCPUs (Intel Xeon).", "Our DFT code, r²SCAN+rVV10 single point with independent-particle optics (12 atoms, 60 k-points, 158 bands, k·p interpolation between the k-points): 2.0 min on 4 vCPUs (Intel Xeon).", "Our DFT code, r²SCAN+rVV10 single point with independent-particle optics (12 atoms, 60 k-points, 1 k-point for the optics, 39 empty bands): 57 s on 4 vCPUs (Intel Xeon).", "Together these used 91 vCPU-minutes."]}}